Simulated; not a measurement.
{"formula": "Ra4CeMn3O12", "space_group": "R-3m", "property": "orbital make-up of the electronic states", "method": {"name": "r²SCAN+U (U = 1 eV on Ce and 1.7 eV on Mn), with Löwdin's projections of the states", "program": "dft", "known_error": "We haven't tested it with a U on an f shell, and without a U another choice of orbitals often changes a share by 10 to 60% of itself, and typically moves a centre by 0.1 eV, or by 0.3 for an early metal's d and 0.7 for a metal's p."}, "notes": ["The DFT code projects the states on free atoms' orbitals, made orthogonal by Löwdin's method, and our own script averages over energy, so counts and shares are approximate.", "A shell's centre is the mean energy of the middle 80% of its filled states, over all its element's atoms, and its marks are the means around their 10% and 90% points. Its count includes its share of the bonds, so a formally empty shell has one too.", "What a shell has below the lowest energy that is counted, as in the 2s bands of N, O and F, is left out, so its count can be short.", "Energies are from the valence-band top, and states are counted down to −12 eV. A shell may have gaps between its marks, so its centre is a mean and needn't be a level. Weight in a distant band can pull a mark far out, and the centre too.", "The U lowers the filled states of the shell that it acts on and raises the empty ones, so these figures depend on its size.", "The shares of the highest filled and the lowest empty state are means over any states that are degenerate with them. Those within 0.3 eV can differ, since a flatter band nearby can outweigh that state.", "The rest of the states lies in shells that aren't named, such as most elements' outer s, or in no orbital, as between the atoms. Most metals' empty p shells aren't projected on, so their neighbours' counts and shares take in part of that weight.", "The empty d shell of Ra is projected on for the shares, and not for the counts.", "The d shells of Ra and Ce are wide enough to take in part of the neighbours' states, so their weight in the filled states can be too high.", "These states are calculated without spin–orbit coupling, which would split Ce 4f.", "The remaining notes are on the crystal's structure and ground state.", "Nearly all the compounds of Ra from which the hull is built are copies of like elements' compounds, so a missing competing phase is likelier than usual.", "In our tests on oxides, the gap in r²SCAN with a U missed measured ones by 0.5 eV on average, and was about as often too wide as too narrow.", "r²SCAN+U can choose the wrong magnetic order, or give one to a crystal that really has none."], "values": {"filled_shells": {"Ce 5d": {"electrons_per_atom": 1.7, "centre_eV": -2.7, "lower_mark_eV": -6.5, "upper_mark_eV": -1.0}, "Ce 4f": {"electrons_per_atom": 0.9, "centre_eV": -1.36, "lower_mark_eV": -2.8, "upper_mark_eV": -0.5}, "Mn 3d": {"electrons_per_atom": 4.8, "centre_eV": -3.43, "lower_mark_eV": -5.0, "upper_mark_eV": -0.8}, "O 2p": {"electrons_per_atom": 5.0, "centre_eV": -1.87, "lower_mark_eV": -4.1, "upper_mark_eV": -0.3}}, "shares_within_0.3_eV_of_the_valence_band_top_percent": {"O 2p": 90, "Mn 3d": 5, "Ra 6d": 2, "the rest": 3}, "shares_within_0.3_eV_of_the_conduction_band_bottom_percent": {"Ce 4f": 81, "Mn 3d": 9, "O 2p": 7, "Ra 6d": 1, "the rest": 1}, "shares_of_the_highest_filled_state_percent": {"O 2p": 99, "the rest": 1}, "shares_of_the_lowest_empty_state_percent": {"Ce 4f": 99}}, "structure": {"cell": {"a": 5.926, "c": 28.844}, "sites": [["Ra", "6c", 0, 0, 0.131], ["Ra", "6c", 0, 0, 0.2837], ["Ce", "3a", 0, 0, 0], ["Mn", "3b", 0, 0, 0.5], ["Mn", "6c", 0, 0, 0.4128], ["O", "18h", 0.1427, 0.8573, 0.4577], ["O", "18h", 0.1552, 0.8448, 0.6225]], "relaxed_in": "r²SCAN+U (U = 1 eV on Ce and 1.7 eV on Mn)", "starting_structure": "a guess, made by putting other elements into another crystal's structure, with its cell estimated from like compounds, by learned potentials and a fit to DFT's volumes"}, "ground_state": {"method": "r²SCAN+U", "program": "dft", "energy_above_hull_meV_per_atom": 0, "magnetic_order": "antiferromagnetic"}, "run_times": {"this_property": ["r²SCAN+U single point with density of states, 2 runs (40 atoms, 5×5×5 k-mesh, 11×11×11 k-mesh for the density of states, spin-polarised): 5.7 to 6.6 min each on 16 vCPUs (Intel Xeon).", "Of these, the runs added for the analysis of the shells (methods run: r²SCAN+U) used 90 vCPU-minutes.", "Of these, the runs added for the analysis of the band edges (methods run: r²SCAN+U) used 1.8 vCPU-hours.", "A calculation may also rest on runs that weren't added for it."]}}